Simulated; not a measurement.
{"material": "amorphous SiO₂/largely crystalline HfO₂ with an oxide layer of 75% P and 25% In", "family": "dipole layers between amorphous silica and largely crystalline hafnia", "design": {"dopant": "P", "codopant": "In", "share": 25}, "added_cations_1e14_per_cm2": {"In": 1.81, "P": 5.44}, "method": "Learned potentials made this structure. NEP89 quenched the two films, and PET-MAD relaxed them, and then, with every mass set to 25 u, melted the middle of the stack at 5000 K, held it at 3200 K for 4.5 ps, cooled it to 1400 K in 9 ps and then to 100 K, and relaxed it. r²SCAN at 500 eV (PAW, Γ point, dipole correction) then relaxed it for up to 12 steps, towards 0.12 eV/Å. Atoms tagged 0 stayed where the potentials put them, and those tagged 2 moved as one body. The undoped stacks' and crystalline oxides' values were calculated beforehand in the DFT code, with the same PAW files. A threshold shift is the vacuum step of a blank, which is the same stack with a layer of HfO₂, less this stack's. In trials with P alone, no chain of bonds joined the silica to the hafnia in 3 of 16 cells. The shift of such a cell is that of two separate faces with the oxide between them, and not of a bonded gate stack.", "check_against_measurements": "This method missed its check: for six elements, differences between mean shifts were 0.32 V off, where 0.25 was allowed and predicting no change gives 0.44. That supports a large change's direction, and not its size. The other quantities are unchecked. No measured shift was compared for In. No measured shift was compared for P.", "limits": "There is no silicon channel, gate metal or fixed charge, and the layer was put at the interface by hand. The potentials have no explicit long-range electrostatics. PET-MAD's energies favour large dipoles more than r²SCAN's do, so it probably exaggerates differences between layers. The slab's free faces can set its gap. The melt's height is fixed by an assumed volume for each oxide, which the added thickness mostly repeats.", "note": "This is one small glass. Its step scatters from glass to glass by 0.6 to 1.2 V, depending on the layer, so only the mean of many is a prediction. A state's shares are as the DFT code divides it among the atoms, and another division would give other shares.", "zero_of_the_shifts": "The blank only adds HfO₂ to HfO₂, which should shift nothing, yet its vacuum step lies 0.26 ± 0.05 V from that of the stack with no layer, for an unknown cause. So the zero of these shifts is unsure by about that much, and those from the blank were mostly more negative than the measured ones.", "threshold_shift_of_all_cells_V": {"mean": -0.354, "standard_error": 0.098, "cells": 124, "mean_from_the_stack_with_no_layer": -0.081}, "r2SCAN": {"vacuum_step_hafnia_less_silica_eV": -0.272, "slab_gap_eV": 3.358, "highest_filled_state_shares": {"O": 0.94, "Si": 0.0, "Hf": 0.05, "P": 0.01, "In": 0.0}, "lowest_empty_state_shares": {"O": 0.53, "Si": 0.05, "Hf": 0.01, "P": 0.03, "In": 0.39}, "threshold_shift_V": -1.55, "largest_force_left_eV_per_angstrom": 0.12, "dopants": {"In": {"effective_coordination_number": 4.43, "oxygen_bond_angstrom": 2.103, "share_of_its_oxygens_on_Si": 0.4, "share_of_its_oxygens_on_Hf": 0.1}, "P": {"effective_coordination_number": 3.91, "oxygen_bond_angstrom": 1.542, "share_of_its_oxygens_on_Si": 0.08, "share_of_its_oxygens_on_Hf": 0.67}}, "Si_O_Si_bridges": 46, "oxygens_on_one_Si": 4, "O_O_bonds": 0}, "structure_from_the_learned_potentials": {"cell_angstrom": [10.5, 10.5, 30.0], "elements": "O O Si O O O O O O Si Si Si Si O O Si O Si O O O Si Si O O Si O O Si O O O O Si O Si Si O O Si O O O O O O O O Si O O O Si O O O O Si Si Si Si O Si Si O O O O O Si O O Hf O O Hf O Hf Hf O O O Hf Hf O O Hf O Hf O Hf O O O Hf O Hf O O O O O Hf O O O O O O O O O O O O O O O O Hf O O Hf Hf O O O Hf O O Hf Hf O O O Hf O O Hf Hf O Hf Hf Hf O O P O O P O O O O P In O O P O P In O O P O O O O O", "tags": "11001001010010001110111011101010100111100110100101100101011000010011101021212121212121112222221211111221222211121111211111121122221122221221212211111111111111111111111111", "positions_angstrom": [[9.519, 2.137, 10.1], [4.381, 8.547, 9.907], [0.344, 5.976, 6.216], [9.718, 9.804, 5.405], [5.024, 4.55, 10.528], [4.152, 6.838, 7.903], [7.251, 0.693, 5.289], [8.857, 3.887, 11.935], [0.529, 8.757, 7.523], [6.977, 9.274, 11.016], [0.458, 9.596, 8.895], [3.5, 6.407, 6.476], [5.492, 5.38, 11.822], [6.832, 5.11, 6.766], [0.654, 3.058, 7.948], [5.507, 4.121, 6.634], [6.869, 10.343, 9.805], [9.626, 8.671, 11.316], [8.01, 5.641, 9.193], [6.113, 8.684, 7.909], [1.69, 2.494, 10.145], [5.437, 3.225, 9.685], [7.933, 6.484, 10.573], [4.323, 5.068, 6.019], [0.458, 9.193, 12.094], [1.911, 9.567, 11.426], [5.182, 4.539, 13.162], [5.189, 3.599, 8.142], [0.418, 2.104, 9.245], [5.562, 2.706, 5.762], [7.066, 5.736, 11.723], [8.28, 10.356, 7.492], [6.981, 0.256, 14.41], [6.818, 10.139, 8.175], [4.544, 0.043, 5.373], [2.985, 1.992, 10.945], [4.227, 3.254, 13.39], [7.054, 7.825, 10.283], [9.665, 9.202, 9.777], [5.759, 1.071, 5.926], [3.595, 9.379, 7.523], [4.633, 6.727, 11.867], [4.383, 2.021, 10.093], [9.48, 6.137, 7.146], [3.234, 2.999, 12.161], [8.721, 3.647, 7.496], [3.735, 7.748, 5.514], [1.721, 9.209, 9.856], [0.486, 8.895, 5.889], [5.656, 9.204, 12.05], [9.346, 7.048, 11.223], [1.92, 6.02, 6.694], [4.563, 8.34, 8.327], [7.558, 1.605, 12.12], [1.916, 9.595, 5.444], [7.005, 2.939, 10.03], [0.292, 7.362, 5.32], [4.414, 8.24, 11.475], [6.857, 1.625, 13.588], [8.717, 0.44, 6.021], [3.476, 9.358, 5.895], [0.119, 4.393, 5.737], [10.071, 3.192, 6.731], [8.271, 2.678, 11.058], [9.642, 1.796, 6.019], [0.574, 0.648, 8.519], [3.023, 8.651, 12.162], [2.537, 0.549, 11.556], [5.263, 2.015, 13.58], [8.234, 5.179, 7.633], [8.299, 9.375, 11.951], [5.866, 0.78, 7.522], [6.683, 5.866, 23.184], [8.183, 5.167, 18.959], [4.934, 6.979, 22.893], [8.192, 10.217, 16.935], [6.681, 4.492, 24.657], [4.893, 4.152, 20.661], [1.435, 3.202, 24.285], [10.214, 5.453, 21.072], [3.185, 4.493, 24.655], [6.698, 0.536, 20.826], [8.434, 8.452, 24.28], [3.006, 1.477, 19.291], [1.436, 9.707, 22.698], [5.019, 5.279, 19.026], [8.547, 4.323, 20.631], [1.332, 2.651, 18.988], [3.182, 5.866, 23.182], [3.183, 9.742, 24.656], [10.184, 0.619, 23.18], [10.184, 4.495, 24.657], [3.184, 2.052, 24.711], [6.684, 7.302, 24.709], [1.307, 9.26, 20.596], [1.435, 4.456, 22.701], [3.445, 6.614, 19.165], [10.13, 3.003, 20.711], [6.787, 8.38, 20.619], [0.674, 3.73, 13.847], [4.288, 10.206, 18.729], [8.432, 4.457, 22.702], [8.434, 3.202, 24.284], [3.28, 0.277, 20.996], [10.184, 2.054, 24.709], [3.183, 7.301, 24.707], [4.934, 1.73, 22.894], [10.184, 7.305, 24.708], [6.8, 3.09, 16.789], [9.902, 9.112, 16.941], [6.266, 0.264, 17.366], [8.432, 9.706, 22.696], [10.12, 0.369, 21.055], [10.14, 8.321, 21.09], [8.775, 10.473, 18.85], [1.345, 0.208, 19.164], [8.433, 6.981, 22.893], [3.257, 5.526, 21.041], [8.024, 2.302, 19.441], [6.804, 6.572, 19.096], [2.933, 6.874, 17.285], [6.677, 5.616, 21.025], [10.182, 1.486, 19.403], [6.683, 0.616, 23.184], [3.183, 3.032, 20.621], [6.714, 3.062, 21.267], [10.183, 9.745, 24.65], [1.435, 8.452, 24.281], [4.933, 9.704, 22.7], [1.435, 1.733, 22.894], [8.563, 9.299, 20.582], [1.364, 4.192, 20.538], [4.935, 4.454, 22.699], [6.684, 2.052, 24.71], [6.684, 9.743, 24.656], [4.934, 8.45, 24.283], [1.737, 5.311, 18.933], [8.433, 1.733, 22.893], [3.183, 0.616, 23.185], [1.415, 5.743, 16.982], [1.433, 6.982, 22.892], [4.848, 9.228, 20.479], [10.183, 5.867, 23.185], [4.935, 3.201, 24.282], [10.137, 6.656, 17.125], [5.079, 7.808, 19.023], [8.054, 2.892, 16.069], [6.83, 6.448, 16.949], [4.343, 9.838, 16.114], [10.011, 7.945, 17.944], [5.372, 2.247, 19.488], [1.457, 3.78, 16.322], [5.856, 7.196, 14.683], [3.903, 1.524, 17.327], [4.724, 0.234, 17.301], [5.701, 9.223, 14.673], [3.06, 8.193, 20.513], [7.746, 2.732, 14.434], [1.744, 4.146, 14.851], [8.805, 1.532, 16.426], [6.716, 1.958, 20.169], [9.134, 4.471, 13.881], [0.741, 8.104, 18.825], [8.658, 7.904, 18.769], [7.146, 6.994, 15.572], [1.846, 5.682, 14.91], [3.16, 3.497, 14.59], [7.52, 8.543, 15.829], [8.185, 6.268, 14.721], [9.123, 3.968, 15.945]]}, "structure_after_r2SCAN": {"cell_angstrom": [10.5, 10.5, 30.0], "elements": "O O Si O O O O O O Si Si Si Si O O Si O Si O O O Si Si O O Si O O Si O O O O Si O Si Si O O Si O O O O O O O O Si O O O Si O O O O Si Si Si Si O Si Si O O O O O Si O O Hf O O Hf O Hf Hf O O O Hf Hf O O Hf O Hf O Hf O O O Hf O Hf O O O O O Hf O O O O O O O O O O O O O O O O Hf O O Hf Hf O O O Hf O O Hf Hf O O O Hf O O Hf Hf O Hf Hf Hf O O P O O P O O O O P In O O P O P In O O P O O O O O", "tags": "11001001010010001110111011101010100111100110100101100101011000010011101021212121212121112222221211111221222211121111211111121122221122221221212211111111111111111111111111", "positions_angstrom": [[9.547, 2.121, 10.012], [4.399, 8.511, 9.912], [0.344, 5.976, 6.216], [9.718, 9.804, 5.405], [5.029, 4.493, 10.55], [4.152, 6.838, 7.903], [7.251, 0.693, 5.289], [8.974, 3.896, 11.814], [0.529, 8.757, 7.523], [6.983, 9.209, 10.99], [0.458, 9.596, 8.895], [3.5, 6.407, 6.476], [5.516, 5.311, 11.852], [6.832, 5.11, 6.766], [0.654, 3.058, 7.948], [5.507, 4.121, 6.634], [6.864, 10.304, 9.806], [9.636, 8.627, 11.297], [8.013, 5.606, 9.187], [6.113, 8.684, 7.909], [1.734, 2.473, 10.142], [5.454, 3.195, 9.676], [7.942, 6.43, 10.576], [4.323, 5.068, 6.019], [0.464, 9.155, 12.071], [1.921, 9.512, 11.405], [5.22, 4.447, 13.179], [5.189, 3.599, 8.142], [0.464, 2.101, 9.234], [5.562, 2.706, 5.762], [7.085, 5.662, 11.71], [8.28, 10.356, 7.492], [7.283, 0.179, 14.252], [6.818, 10.139, 8.175], [4.544, 0.043, 5.373], [3.035, 1.929, 10.913], [4.385, 3.073, 13.356], [7.051, 7.763, 10.267], [9.662, 9.2, 9.769], [5.759, 1.071, 5.926], [3.595, 9.379, 7.523], [4.663, 6.669, 11.894], [4.416, 1.958, 10.028], [9.48, 6.137, 7.146], [3.36, 2.896, 12.137], [8.721, 3.647, 7.496], [3.735, 7.748, 5.514], [1.721, 9.167, 9.832], [0.486, 8.895, 5.889], [5.678, 9.131, 12.054], [9.367, 7.009, 11.174], [1.92, 6.02, 6.694], [4.563, 8.34, 8.327], [7.746, 1.565, 12.017], [1.916, 9.595, 5.444], [7.028, 2.928, 9.999], [0.292, 7.362, 5.32], [4.421, 8.17, 11.477], [7.082, 1.559, 13.494], [8.717, 0.44, 6.021], [3.476, 9.358, 5.895], [0.119, 4.393, 5.737], [10.071, 3.192, 6.731], [8.341, 2.686, 10.974], [9.642, 1.796, 6.019], [0.574, 0.648, 8.519], [3.015, 8.573, 12.127], [2.568, 0.486, 11.506], [5.481, 1.89, 13.436], [8.234, 5.179, 7.633], [8.294, 9.297, 11.935], [5.866, 0.78, 7.522], [7.37, 5.61, 22.905], [8.922, 5.048, 18.698], [5.621, 6.723, 22.614], [8.758, 10.068, 16.681], [7.369, 4.236, 24.378], [5.581, 3.916, 20.388], [2.123, 2.946, 24.006], [10.894, 5.218, 20.804], [3.872, 4.237, 24.376], [7.433, 0.314, 20.546], [9.121, 8.196, 24.001], [3.678, 1.26, 19.074], [2.124, 9.451, 22.419], [5.711, 5.044, 18.741], [9.222, 4.117, 20.352], [2.022, 2.444, 18.756], [3.87, 5.61, 22.903], [3.87, 9.486, 24.377], [10.871, 0.363, 22.901], [10.871, 4.239, 24.378], [3.871, 1.796, 24.432], [7.371, 7.046, 24.43], [1.945, 9.012, 20.304], [2.122, 4.2, 22.422], [4.133, 6.356, 18.858], [10.801, 2.776, 20.463], [7.452, 8.146, 20.326], [0.91, 3.433, 13.783], [4.879, 9.961, 18.503], [9.119, 4.201, 22.423], [9.121, 2.946, 24.005], [3.966, 0.02, 20.748], [10.871, 1.798, 24.43], [3.87, 7.045, 24.428], [5.621, 1.474, 22.615], [10.871, 7.049, 24.429], [7.176, 2.85, 16.77], [10.513, 9.044, 16.56], [6.824, -0.01, 17.131], [9.119, 9.45, 22.417], [10.795, 0.121, 20.775], [10.775, 8.072, 20.722], [9.434, 10.33, 18.557], [2.024, -0.002, 18.919], [9.12, 6.725, 22.614], [3.956, 5.283, 20.747], [8.692, 2.131, 19.167], [7.466, 6.366, 18.824], [3.598, 6.609, 16.98], [7.352, 5.368, 20.738], [10.871, 1.279, 19.154], [7.371, 0.36, 22.905], [3.866, 2.803, 20.389], [7.398, 2.827, 21.026], [10.87, 9.489, 24.371], [2.122, 8.196, 24.002], [5.621, 9.448, 22.42], [2.122, 1.477, 22.614], [9.206, 9.101, 20.28], [2.04, 3.968, 20.271], [5.622, 4.198, 22.42], [7.372, 1.796, 24.431], [7.372, 9.487, 24.376], [5.622, 8.194, 24.004], [2.341, 5.149, 18.687], [9.121, 1.477, 22.614], [3.871, 0.36, 22.906], [1.954, 5.645, 16.776], [2.121, 6.726, 22.613], [5.47, 8.961, 20.23], [10.87, 5.611, 22.906], [5.622, 2.945, 24.003], [10.689, 6.583, 16.707], [5.727, 7.592, 18.738], [8.367, 2.753, 15.939], [7.445, 6.292, 16.678], [4.839, 9.603, 15.913], [10.605, 7.861, 17.545], [6.046, 1.996, 19.263], [1.663, 3.639, 16.265], [6.376, 7.021, 14.463], [4.512, 1.3, 17.108], [5.287, -0.015, 17.079], [6.147, 9.038, 14.428], [3.686, 7.932, 20.207], [7.92, 2.703, 14.327], [1.981, 3.856, 14.782], [9.188, 1.399, 16.105], [7.407, 1.744, 19.917], [9.461, 4.34, 13.762], [1.351, 7.953, 18.412], [9.252, 7.827, 18.369], [7.693, 6.877, 15.31], [2.252, 5.368, 14.694], [3.349, 3.076, 14.6], [8.055, 8.42, 15.528], [8.733, 6.209, 14.411], [9.378, 3.876, 15.817]]}, "run_times": ["melt and quench of 2 cells with the learned potential PET-MAD, 64 runs (170 atoms): 2,141 to 4,055 s each on 4 vCPUs (AMD EPYC, Intel Xeon).", "r²SCAN relaxation, 128 runs (170 atoms): 120 to 1,456 s each on 16 vCPUs (AMD EPYC, Intel Xeon).", "HSE06 single point, 4 runs (170 atoms): 403 to 1,291 s each on 16 vCPUs (AMD EPYC, Intel Xeon)."]}